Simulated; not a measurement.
{"material": "amorphous Sn₅₀In₂₅Zn₂₅ oxide", "nominal_atomic_percent": {"In": 9.52, "O": 61.9, "Sn": 19.05, "Zn": 9.52}, "how_its_cells_were_made": "The learned potential PET-MAD-S 1.6 cooled 6 melts of about 100 atoms (starting temperature 3600 to 4000 K) at 80 to 88 K/ps, with its pressure corrected to DFT's, to 45% of their starting temperature, and then to 300 K in a few ps. VASP, in r²SCAN+rVV10 without spin, then relaxed each glass's atoms and volume at 0 K. Springs kept the hot anions from pairing. So fast a quench leaves more disorder than a real glass has, and the composition may really crystallise or unmix.", "cell": "Number 3 of 6. One cell's values scatter about the glass's.", "atoms_in_the_cell": {"In": 8, "O": 60, "Sn": 19, "Zn": 10}, "structure": {"method": "A learned potential's quench, last relaxed in r²SCAN+rVV10 by our DFT code.", "cubic_cell_side_angstrom": 10.703, "positions_angstrom": {"In": [[2.59, 3.71, 8.91], [6.85, 10.42, 1.13], [2.54, 3.47, 3.1], [5.5, 8.47, 3.65], [5.48, 5.31, 4.62], [5.67, 6.19, 0.87], [5.52, 3.67, 7.66], [4.58, 0.69, 8.45]], "O": [[3.83, 4.84, 1.33], [2.91, 10.42, 7.3], [1.98, 8.29, 5.28], [0.67, 8.33, 7.74], [4.22, 2.17, 7.03], [3.21, 1.87, 9.84], [3.65, 4.83, 7.34], [6.38, 4.22, 0.95], [5.05, 9.65, 1.96], [9.26, 6.25, 5.66], [0.21, 6.07, 0.62], [9.76, 8.23, 10.29], [4.31, 9.96, 4.7], [5.65, 9.89, 7.26], [9.39, 2.08, 8.9], [7.26, 8.89, 4.62], [6.17, 6.43, 2.93], [2.51, 1.42, 4.17], [8.71, 0.76, 0.37], [7.56, 7.93, 7.65], [2.17, 5.8, 9.6], [0.99, 3.43, 4.71], [0.24, 0.99, 6.39], [8.12, 6.22, 0.96], [1.63, 5.38, 2.66], [9.3, 2.46, 4.25], [9.24, 3.6, 6.69], [10.42, 0.11, 3.22], [1.71, 8.14, 0.15], [10.33, 7.89, 3.31], [0.58, 0.12, 9.72], [1.07, 3.71, 7.55], [9.95, 6.0, 8.59], [3.44, 2.21, 1.75], [4.27, 7.76, 7.87], [8.94, 10.4, 7.83], [8.84, 3.2, 1.21], [7.01, 3.92, 3.89], [4.1, 7.26, 0.11], [4.64, 4.18, 9.57], [9.62, 5.07, 3.03], [9.69, 9.28, 5.59], [2.44, 10.6, 1.4], [3.11, 7.62, 2.44], [8.22, 4.29, 9.39], [7.51, 1.03, 5.95], [0.82, 3.33, 10.26], [7.76, 0.52, 2.94], [8.3, 8.9, 1.88], [0.73, 2.33, 2.01], [3.5, 4.77, 4.46], [5.21, 1.78, 3.94], [4.41, 7.22, 5.0], [1.05, 5.91, 5.38], [6.28, 6.68, 9.61], [4.62, 9.82, 9.88], [6.48, 2.06, 8.67], [6.45, 4.99, 6.4], [6.16, 1.67, 0.6], [7.29, 9.54, 9.98]], "Sn": [[9.1, 1.54, 6.99], [2.52, 6.67, 4.11], [3.76, 8.9, 6.31], [0.54, 1.43, 4.46], [4.71, 3.1, 0.55], [0.63, 7.21, 9.41], [7.75, 2.5, 10.21], [3.46, 9.09, 0.67], [7.15, 1.91, 4.21], [10.11, 3.98, 8.61], [0.07, 7.67, 5.86], [2.4, 6.26, 0.97], [5.97, 8.54, 8.79], [7.85, 4.66, 2.23], [1.59, 1.42, 0.34], [9.96, 4.47, 4.94], [9.65, 7.39, 1.53], [8.98, 9.45, 3.71], [9.28, 10.11, 9.73]], "Zn": [[4.01, 6.15, 8.78], [7.7, 6.35, 6.72], [7.57, 9.57, 6.48], [2.24, 4.38, 6.11], [8.16, 6.24, 9.56], [0.01, 4.14, 1.31], [1.06, 10.4, 7.76], [3.83, 0.53, 2.88], [9.46, 1.49, 2.11], [4.06, 1.16, 5.44]]}}, "density": {"method": "The volume that VASP's r²SCAN+rVV10 gave after the learned potential's quench.", "known_error": "It was 4% from the measured density (root mean square) in 45 oxide glasses and dense films.", "g_per_cm3": 6.49}, "thermal_conductivity": {"method": "Calculated by the harmonic theory of Allen and Feldman, in r²SCAN+rVV10 without spin, by our plane-wave PAW DFT code. That relaxed the cell's atoms again at its volume, to 0.003 eV/Å, and found its force constants by perturbation theory, at 500 eV and Γ. They were interpolated to 4×4×4 wavevectors, with the long-ranged forces of the Born charges. A mode's diffusivity sums its couplings to the others by the heat flux, and we gave that sum's delta function a Gaussian's standard deviation of 1 meV, which is four spacings of the lower half of the modes. The modes have Bose–Einstein statistics, and the structure is frozen at every temperature. Anharmonicity, the long free paths of sound waves, any electrons' heat and a film's interfaces are left out.", "known_error": "It usually reads low, and it failed its check on films. For about 55 bulk oxide glasses at room temperature, it gave a median 0.8 of the measured value, and 0.65 to 1.1 for eight in ten. About a quarter of those were measured as diffusivities, which we multiplied by our own heat capacities. For 19 oxide and nitride films the median was 0.8 too, but that range was 0.5 to 1.6, and it predicted the changes between one laboratory's films no better than assuming none. In–Zn and In–Ga–Zn oxides read 0.45 to 0.75, and no oxide of Hf or Zr could be checked. Other temperatures are nearly unchecked, and the cold values can be much lower still, as Si₃N₄'s was at 100 K.", "at_300_k_w_per_m_k": 0.823, "along_x_y_and_z_at_300_k_w_per_m_k": [0.809, 0.801, 0.858], "by_temperature_w_per_m_k": {"100 K": 0.459, "150 K": 0.603, "200 K": 0.704, "250 K": 0.774, "300 K": 0.823, "400 K": 0.883, "500 K": 0.916, "600 K": 0.935}}, "dielectric_response": {"method": "Perturbation theory in r²SCAN+rVV10 by our DFT code, on a shifted 2×2×2 mesh, with the ions' part from the harmonic modes at Γ. One soft mode can dominate that part in a cell.", "known_error": "These weren't themselves checked against measurements. In 356 oxide cells both constants were a median 2% above those of a method in VASP, whose static constant erred by about 25% against measured oxides. That one was 1.6 to 1.8 times too high for five of nine films with much La or Zr, and only 0.4 to 0.6 of the four highest measured constants, those of Nb₂O₅, SrTa₂O₆, LaLuO₃ and a bismuth borate.", "electronic_dielectric_constant": 4.38, "static_dielectric_constant": 18.5, "mean_born_charges_e": {"In": 3.27, "O": -2.1, "Sn": 4.04, "Zn": 2.3}}, "run_times": ["r²SCAN+rVV10 relaxation, perturbation theory with a field and Allen–Feldman sums in our DFT code (97 atoms): 597 s on 16 vCPUs (AMD EPYC)."]}